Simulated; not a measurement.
{"property": "XPS core-level shifts at a defect", "host": "rock-salt MgO", "formula": "MgO", "space_group": "Fm-3m", "defect": "Cu on a site of Mg", "symbol": "Cu_Mg(-1)", "charge": -1, "series": ["Core-level shifts of the host's atoms around a guest on a site of Mg in rock-salt MgO"], "method": "Every value is calculated by DFT, and not measured, in the plane-wave PAW program VASP 6.6.1. The cell has 160 sites, on a lattice from r²SCAN in our DFT code, with one mean-value k-point, a cutoff of 410 eV, a finer grid for the density than usual and the PAW files Cu, Mg_GW and O. The start is the lowest state of this charge in an earlier search of many sites, shapes and spins, in r²SCAN and HSE06. Its relaxation is in the meta-GGA r²SCAN, as a closed shell. That state's bonds, charges and core levels are used to choose at most three atoms, within 5.5 Å of the defect. On that structure, r²SCAN, the screened hybrid HSE06 and the GGA PBEsol give each one's binding energy as the difference of two total energies (ΔSCF), without and with a whole core hole. Its electron leaves the cell, the valence electrons relax, and the atoms and the other core electrons are held. The hole has no spin, and there is no spin–orbit coupling. Such an energy holds a constant of the PAW file, so only its shift is given, from a reference in the same supercell. Our own code aligns each cell with the perfect one by its far atoms' core levels, and takes out the potential of a charged defect's images, as Kumagai and Oba's point charges (Phys. Rev. B 89, 195205) in the crystal's calculated static permittivity. Bader charges are from critic2, with the smooth valence density summed in the whole density's basins, so they can differ from all-electron ones. The warm-ups start from neutral atoms' density, which in a charged cell draws a harmless warning from VASP's mixer (BRMIX).", "definitions": "A positive shift is to a higher binding energy. It's that between two peaks of one sample, with one Fermi level, in the limit of few defects. A defect that moves the Fermi level also moves all the peaks together, which isn't counted. A charged defect's own potential is counted, with no screening by free carriers or by a nearby defect of the other sign. The initial-state part is from the Kohn–Sham core level in the ground state, and the screening part is the rest, which is negative where the electrons screen the hole better than at the reference. The final state is the one that an SCF with a closed shell reached, and there are no satellites, widths or intensities. Few atoms lie beside a dilute defect, so a shift doesn't show that its peak could be seen. A small v is a vacancy.", "lab_check": "This method missed its lab check, whose mark was a mean miss of 25%. On 36 shifts of a host's atom with one or two known bonds changed, r²SCAN's mean miss was 0.63 eV, or 56% of the measured shifts' mean size (59% in HSE06 and 52% in PBEsol). Of the 34 that were measured at 0.3 eV or more, it gave 33 the right sign and 1 almost no shift, but it gave the smaller shift of Si–H in silicon the wrong sign. All are lines of O, C, Si, Ge or As, so no metal's line was checked, and none was measured at a lone defect in a bulk crystal. They are of the same bond at a surface, at an interface or in a film, where its strain, screening and charge differ. Our shift was too large in 13 of the 14 where our defect was charged (mostly O–H), and too small in 15 of the 22 where it was neutral. On 6 shifts between two forms of a guest, mostly in heavily doped or implanted samples, r²SCAN's mean miss was 2.55 eV (89%), with every sign right. Most of that miss is from two shifts in SiO₂ between forms of opposite charge, which it made about 2.5 times too large.", "known_error": "In our tests in r²SCAN, a cell about twice as large moved 35 shifts at 16 charged defects by a mean 0.02 eV (1.5% of their mean size) and at most 0.08, and 12 shifts at 6 neutral ones by a mean 0.04 eV (6%) and at most 0.15, at a deep defect in silicon. A cutoff of 600 eV with harder PAW files for the light elements moved 20 shifts by a mean 0.01 eV (0.7%). Like atoms' core levels in the perfect cells differ by up to 0.04 eV, and mostly by under 0.01, so a shift of under 0.1 eV means little. Searching 47 defects again, with three times the random moves, found a state that was over 0.1 eV lower at 5 of their 154 stable charges (3%), all in oxides.", "notes": ["Cu's own line isn't given, as this defect is the reference for Cu's other forms in this crystal.", "In our test on one pair of gas molecules, the frozen core of this PAW file for Mg made the Mg 2p shift 13% larger than all-electron ΔSCF's in PySCF."], "lines": [{"line": "O 1s", "atom": "O7", "which": "the O whose bonds the defect changes most, or one of several such, which is on or near a site of its own, 2.2 Å from the nearest part of the defect", "neighbours_in_r²SCAN": "5 Mg at 2.00 to 2.08 Å and 1 Cu at 2.23 Å", "Bader_charge_in_r²SCAN_e": -1.63, "against": "the line of O in the perfect crystal", "shift_eV": {"r²SCAN": -0.85, "HSE06": -0.82, "PBEsol": -0.81}, "agreement_between_methods": "The three methods agree on the sign. They span 0.04 eV, or 5% of their mean size.", "parts_in_r²SCAN_eV": {"initial_state": -0.63, "screening": -0.22}, "alignment_and_images_included_in_r²SCAN_eV": -0.33, "reference_sites_in_r²SCAN": [{"neighbours": "6 Mg at 2.10 Å", "Bader_charge_e": -1.67}]}, {"line": "Mg 2p", "atom": "Mg17", "which": "of the Mg at and around the defect, the one with the largest initial-state shift, which is on or near a site of its own, 4.2 Å from the nearest part of the defect", "neighbours_in_r²SCAN": "6 O at 2.00 to 2.11 Å", "Bader_charge_in_r²SCAN_e": 1.67, "against": "the line of Mg in the perfect crystal", "shift_eV": {"r²SCAN": -0.56, "HSE06": -0.56, "PBEsol": -0.55}, "agreement_between_methods": "The three methods agree on the sign. They span 0.01 eV, or 2% of their mean size.", "parts_in_r²SCAN_eV": {"initial_state": -0.5, "screening": -0.06}, "alignment_and_images_included_in_r²SCAN_eV": -0.31, "reference_sites_in_r²SCAN": [{"neighbours": "6 O at 2.10 Å", "Bader_charge_e": 1.67}]}], "structure_in_r²SCAN": {"shape": "One Cu lies on a 6-fold site of Mg, with 6 O at 2.22 to 2.23 Å.", "largest_force_eV_per_Å": 0.03, "triplet_above_the_closed_shell_at_this_structure_and_k_point_eV": 3.7, "nearest_and_most_shifted_atoms": {"columns": "atom, x, y and z (Å from the defect's middle), Bader charge (e), and initial-state shift (eV; Mg 2p and O 1s) from its own site in the perfect crystal, or for one of the defect's own atoms from its reference", "rows": ["Cu1 0.000 0.000 0.000 +0.62 –", "O2 -2.220 0.003 -0.002 -1.63 -0.62", "O3 0.003 0.004 2.221 -1.63 -0.62", "O4 0.004 -2.221 -0.003 -1.63 -0.62", "O5 0.005 0.005 -2.226 -1.63 -0.63", "O6 2.229 0.004 -0.003 -1.63 -0.63", "O7 0.005 2.229 -0.003 -1.63 -0.63", "Mg8 -2.071 -2.072 -0.002 +1.67 -0.37", "Mg9 -2.071 0.003 2.073 +1.67 -0.37", "Mg10 0.002 -2.074 2.073 +1.67 -0.37", "Mg11 0.005 2.078 2.071 +1.67 -0.37", "Mg12 -2.070 0.004 -2.079 +1.67 -0.37", "Mg13 0.005 -2.072 -2.078 +1.67 -0.37", "Mg14 -2.071 2.079 -0.002 +1.67 -0.37", "Mg15 2.081 -2.071 -0.002 +1.67 -0.37", "Mg16 2.078 0.003 2.074 +1.67 -0.36", "Mg17 0.007 0.004 -4.228 +1.67 -0.50", "Mg18 4.230 0.004 -0.001 +1.67 -0.50"]}, "primitive_cell_Å": ["2.1019 -2.1019 0.0000", "-2.1019 0.0000 -2.1019", "2.1019 2.1019 0.0000"], "supercell_matrix": [[1, 4, 5], [-1, -2, 3], [3, -2, -1]], "nearest_image_Å": 12.6}, "run_times": ["r²SCAN relaxation in VASP, with core levels and a triplet's single point (160 atoms): 360 s on 16 vCPUs (AMD EPYC).", "r²SCAN relaxation of the perfect cell in VASP, with core levels (160 atoms): 172 s on 16 vCPUs (AMD EPYC).", "r²SCAN single point in VASP, and its Bader charges in critic2, 2 runs (160 atoms): 252 to 308 s each on 16 vCPUs (AMD EPYC, Intel Xeon).", "r²SCAN single points without a core hole and with each, in VASP, from a semilocal warm-up, 3 runs (160 atoms): 284 to 605 s each on 16 vCPUs (AMD EPYC).", "HSE06 single point without a core hole, in VASP, from a semilocal warm-up, 2 runs (160 atoms): 706 to 738 s each on 16 vCPUs (AMD EPYC).", "HSE06 single point with a core hole, in VASP, from a semilocal warm-up, 4 runs (160 atoms): 479 to 887 s each on 16 vCPUs (AMD EPYC, Intel Xeon).", "PBEsol single points without a core hole and with each, in VASP, from a semilocal warm-up, 3 runs (160 atoms): 120 to 222 s each on 16 vCPUs (AMD EPYC, Intel Xeon).", "PBEsol single point without a core hole, in VASP, from a semilocal warm-up (160 atoms): 72 s on 16 vCPUs (AMD EPYC)."]}